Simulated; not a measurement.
{"material": "Mg₂Cu on 4H-SiC(0001)", "family": "contacts to silicon carbide", "design": {"semiconductor": "4H-SiC", "face": "(0001)", "contact": "Mg2Cu"}, "name": "Mg₂Cu on 4H-SiC(0001)", "semiconductor": "4H-SiC", "semiconductor_face": "(0001)", "contact": "Mg2Cu", "contact_structure": "relaxed from COD 1525235", "contact_space_group": "Fddd", "spin": "none, so any magnetic order is left out", "terminating_element": null, "segregated_element": null, "method": "Periodic cells of alternating semiconductor and contact, each with two interfaces and its own orientation of the contact, which takes the strain. The learned potential PET-MAD chose each cell's endings and arrangement. Our DFT code then relaxed all but the semiconductor's middle in r²SCAN (PAW, 480 eV). A barrier joins r²SCAN's Fermi level to the bulk's HSE06 band edges through the electrostatic potential in that middle, with spin–orbit coupling in the valence edge. It is the named face's, and the interface energy is the mean of that face's and the opposite one's. The interface energy is against the bulk semiconductor and the strained contact, whose strain energy is the learned potential's, at the chemical potentials given, which are in the middle of any range that is left free, and against the pure element for any added atoms. That with no reservoir has each cell at the potentials that favour it least, of those that the two crystals allow. A relaxation has settled once its forces are under 0.12 eV/Å and the next step promises under 0.03 eV, or once they are under 0.35 eV/Å and two steps have gained under 0.03 eV.", "check_against_measurements": {"summary": "This method failed its comparison with measurements on such contacts. Against 8 published barriers of cleanly laid or reacted contacts on bare 6H-SiC, it was 0.39 eV off (root mean square), and 0.18 eV too high on average. Seven more, on oxygen-covered 3C-SiC, were 0.71 eV too low. Over all 15, the difference between two contacts was 0.51 eV off, which is worse than the 0.41 eV of predicting none, and had the right sign in only 12 of 23 pairs that differ by 0.2 eV or more. Most compounds, and interface energies, are unchecked. The calculated gaps are 0.11 to 0.14 eV under the measured ones in Hara's thesis (Kyoto University). So these values are this method's, and aren't known to be a real contact's.", "properties": {}}, "notes": ["with one cell, the barrier is that of the arrangement found, and another search could give a different one", "on this polar face the barrier is rough, as the potential's slope in the semiconductor's middle is followed in a straight line to the face", "every interface is clean and at 0 K; the search lets the outer 3 to 4 Å of each crystal mix, which for a reactive metal can take up most or all of the contact, as that may be only 11 Å thick", "the search is short and can miss the lowest arrangement, and the barriers have no image lowering or band bending", "the k-mesh is shifted to leave out the zone's centre, so states at a band's very edge aren't sampled; a negative barrier means that the Fermi level lies in the band, and its size is rough", "VASP supplied the band edges' small steps from the k-mesh to the true extrema, and the spin–orbit shift", "the search could add or remove outer atoms, so the element that meets the contact needn't be the one that usually ends this face"], "electron_barrier_eV": 1.59, "hole_barrier_eV": 1.54, "hse06_band_gap_eV": 3.14, "interface_energy_J_per_m2": 1.31, "interface_energy_with_no_reservoir_J_per_m2": 1.36, "values_are": "means over the cells", "cells_without_a_result": 0, "barrier_standard_error_eV": 0.27, "barrier_standard_error_is": "from the 0.27 eV by which such a contact's cells usually scatter", "chemical_potentials_against_the_elements_eV": {"Si": -0.36, "C": -0.36, "Mg": -0.07, "Cu": -0.15}, "cells": [{"contact_face": "(001)", "contact_strains_percent": [3.1, 1.9], "area_angstrom2": 24.6, "formula": "C27Cu8Mg18Si27", "electron_barrier_eV": 1.59, "hole_barrier_eV": 1.54, "interface_energy_J_per_m2": 1.31, "rough_electron_barrier_at_the_opposite_face_eV": 1.9, "k_mesh": [6, 6, 1], "largest_force_eV_per_angstrom": 0.041, "relaxation_settled": true, "thickest_mixed_layer_angstrom": 0.0, "contact_atoms": 26, "contact_atoms_over_3.6_angstrom_from_the_semiconductors": 21, "structure_from_the_learned_potential": {"lattice_angstrom": [[0.0, 5.327, 0.0], [-4.614, -2.664, 0.0], [-1.466, -0.892, 42.272]], "species": ["Mg", "Cu", "Cu", "Mg", "Mg", "Mg", "C", "C", "C", "Si", "Si", "Si", "C", "C", "C", "Si", "Si", "Si", "C", "C", "C", "Si", "Si", "Si", "C", "C", "C", "Si", "Si", "Si", "C", "C", "C", "Si", "Si", "Si", "C", "C", "C", "Si", "Si", "Si", "C", "C", "C", "Si", "Si", "Si", "C", "C", "C", "Si", "Si", "Si", "C", "C", "C", "Si", "Si", "Si", "Mg", "Mg", "Mg", "Cu", "Cu", "Mg", "Mg", "Mg", "Mg", "Cu", "Cu", "Mg", "Mg", "Mg", "Mg", "Cu", "Cu", "Mg", "Mg", "Mg"], "cartesian_positions_angstrom": [[-3.868, -0.456, -14.735], [-1.552, 3.546, -14.099], [-3.857, 2.213, -14.084], [-1.563, 0.87, -12.98], [-3.065, 3.526, -11.911], [-0.02, 3.571, -11.911], [-3.098, -0.013, -10.438], [-4.6, 2.652, -10.416], [-1.541, 2.68, -10.414], [-0.032, 1.757, -9.776], [-3.051, 1.756, -9.773], [-1.542, -0.857, -9.773], [-0.005, 1.772, -7.879], [-3.072, 1.767, -7.878], [-1.542, -0.881, -7.878], [-3.078, 3.548, -7.253], [-4.617, 0.886, -7.252], [-1.538, 0.887, -7.234], [-1.537, 0.888, -5.339], [-3.076, -1.777, -5.35], [-4.614, 0.887, -5.35], [-4.613, -0.888, -4.726], [-1.538, 4.438, -4.726], [-3.077, 1.775, -4.726], [-4.614, -0.888, -2.836], [-1.538, 4.44, -2.836], [-3.076, 1.776, -2.836], [-3.076, 0.0, -2.205], [0.0, 0.0, -2.205], [-1.538, 2.664, -2.205], [-3.076, 0.0, -0.312], [0.0, 0.0, -0.312], [-1.538, 2.664, -0.312], [-4.614, -0.888, 0.312], [-1.538, 4.44, 0.312], [-3.076, 1.776, 0.312], [-4.614, -0.888, 2.199], [-1.538, 4.44, 2.199], [-3.076, 1.776, 2.199], [-1.538, 0.888, 2.83], [-3.076, -1.776, 2.83], [-4.614, 0.888, 2.83], [-1.534, 0.887, 4.731], [-3.075, -1.776, 4.73], [-4.61, 0.888, 4.73], [-4.611, -0.887, 5.35], [-1.536, 4.438, 5.347], [-3.073, 1.775, 5.348], [-1.54, 4.444, 7.244], [-3.077, 1.778, 7.246], [-4.615, -0.884, 7.248], [-4.616, 2.666, 7.866], [-1.54, 2.669, 7.867], [-3.075, 0.003, 7.876], [-0.004, 5.33, 9.764], [-1.543, 2.67, 9.764], [-3.077, 0.001, 9.788], [-4.615, -0.882, 10.42], [-3.079, 1.774, 10.423], [-1.542, -0.882, 10.437], [-1.523, 2.638, 12.601], [-4.58, 2.662, 12.602], [-3.029, -0.021, 13.811], [-0.725, 1.32, 14.771], [-3.039, 2.642, 14.789], [-0.729, 3.978, 15.449], [-2.25, 1.314, 17.006], [-3.808, -1.35, 17.006], [-0.723, 3.98, 18.53], [-3.03, -0.014, 19.218], [-0.723, 1.319, 19.262], [-3.03, 2.648, 19.952], [-1.503, -0.017, 21.483], [-4.548, -0.017, 21.486], [-3.023, 2.651, 23.023], [-0.715, 3.984, 23.706], [-3.022, -0.012, 23.752], [-0.716, 1.319, 24.449], [-2.243, 3.982, 25.966], [-3.802, 1.319, 25.966]]}, "structure_relaxed_in_r2scan": {"lattice_angstrom": [[0.0, 5.327, 0.0], [-4.614, -2.664, 0.0], [-1.415, -0.904, 42.328]], "species": ["Mg", "Cu", "Cu", "Mg", "Mg", "Mg", "C", "C", "C", "Si", "Si", "Si", "C", "C", "C", "Si", "Si", "Si", "C", "C", "C", "Si", "Si", "Si", "C", "C", "C", "Si", "Si", "Si", "C", "C", "C", "Si", "Si", "Si", "C", "C", "C", "Si", "Si", "Si", "C", "C", "C", "Si", "Si", "Si", "C", "C", "C", "Si", "Si", "Si", "C", "C", "C", "Si", "Si", "Si", "Mg", "Mg", "Mg", "Cu", "Cu", "Mg", "Mg", "Mg", "Mg", "Cu", "Cu", "Mg", "Mg", "Mg", "Mg", "Cu", "Cu", "Mg", "Mg", "Mg"], "cartesian_positions_angstrom": [[-3.892, -0.462, -14.772], [-1.578, 3.53, -14.132], [-3.89, 2.208, -14.106], [-1.591, 0.861, -13.058], [-3.07, 3.53, -11.896], [-0.025, 3.559, -11.897], [-3.088, -0.011, -10.426], [-4.584, 2.653, -10.404], [-1.529, 2.687, -10.401], [-0.02, 1.761, -9.765], [-3.04, 1.759, -9.765], [-1.531, -0.856, -9.763], [-0.001, 1.773, -7.871], [-3.065, 1.77, -7.871], [-1.535, -0.879, -7.87], [-3.072, 3.552, -7.249], [-4.61, 0.888, -7.249], [-1.534, 0.889, -7.233], [-1.536, 0.888, -5.341], [-3.074, -1.776, -5.35], [-4.612, 0.888, -5.35], [-4.611, -0.887, -4.726], [-1.537, 4.438, -4.726], [-3.075, 1.776, -4.726], [-4.614, -0.888, -2.836], [-1.538, 4.44, -2.836], [-3.076, 1.776, -2.836], [-3.076, 0.0, -2.205], [0.0, 0.0, -2.205], [-1.538, 2.664, -2.205], [-3.076, 0.0, -0.312], [0.0, 0.0, -0.312], [-1.538, 2.664, -0.312], [-4.614, -0.888, 0.312], [-1.538, 4.44, 0.312], [-3.076, 1.776, 0.312], [-4.614, -0.888, 2.199], [-1.538, 4.44, 2.199], [-3.076, 1.776, 2.199], [-1.538, 0.888, 2.83], [-3.076, -1.776, 2.83], [-4.614, 0.888, 2.83], [-1.54, 0.889, 4.724], [-3.079, -1.776, 4.724], [-4.618, 0.889, 4.724], [-4.616, -0.886, 5.347], [-1.543, 4.441, 5.346], [-3.08, 1.774, 5.347], [-1.547, 4.441, 7.235], [-3.082, 1.773, 7.237], [-4.617, -0.886, 7.236], [-4.622, 2.664, 7.858], [-1.544, 2.665, 7.858], [-3.081, -0.0, 7.878], [-0.011, 5.327, 9.749], [-1.545, 2.665, 9.75], [-3.081, -0.0, 9.795], [-4.623, -0.889, 10.404], [-3.085, 1.78, 10.416], [-1.541, -0.892, 10.424], [-1.535, 2.635, 12.591], [-4.575, 2.66, 12.592], [-3.014, -0.03, 13.862], [-0.712, 1.314, 14.78], [-3.03, 2.637, 14.824], [-0.715, 3.969, 15.484], [-2.235, 1.319, 17.03], [-3.786, -1.358, 17.028], [-0.715, 3.994, 18.527], [-3.024, -0.01, 19.225], [-0.702, 1.333, 19.288], [-3.017, 2.651, 19.96], [-1.502, -0.002, 21.499], [-4.542, 0.0, 21.506], [-3.025, 2.65, 23.02], [-0.726, 3.994, 23.696], [-3.017, -0.012, 23.781], [-0.713, 1.329, 24.474], [-2.249, 3.973, 25.97], [-3.8, 1.314, 25.96]]}}], "run_times": ["structure search with the learned potential PET-MAD (80 atoms): 366 s on 16 vCPUs (AMD EPYC).", "r²SCAN relaxation in our DFT code (80 atoms): 162 s on 16 vCPUs (Intel Xeon).", "r²SCAN single point in our DFT code (80 atoms): 416 s on 16 vCPUs (Intel Xeon)."]}